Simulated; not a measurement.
{"formula": "CuCl", "space_group": "F-43m", "property": "the elastic constants, and the bulk, shear and Young's moduli, in a hybrid", "method": {"name": "small strains in a hybrid, starting from the crystal as relaxed in r²SCANh", "program": "dft", "run_in": "r²SCANh", "as_run": ["The DFT code strained the relaxed crystal in r²SCANh. Its stresses are corrected for a coarse k-mesh by runs of r²SCAN."], "in_general": "The crystal is strained slightly along each independent direction, in the hybrid that relaxed it and its own magnetic order. Each cell's atoms are relaxed on a coarse k-mesh, and r²SCAN's change of stress on a fine one corrects for that, except in a magnetic or correlated insulator, or where a strain nearly closes r²SCAN's gap. The moduli are Hill's means at 0 K. The DFT code relaxes the crystal and each strained cell's atoms, and gives the stresses. Our own scripts combine them and fit the constants."}, "notes": ["The DFT code strained the relaxed crystal in r²SCANh. Its stresses are corrected for a coarse k-mesh by runs of r²SCAN."], "values": {"bulk_modulus_in_GPa": 55, "shear_modulus_in_GPa": 9, "Young's_modulus_in_GPa": 26}, "structure": {"cell": {"a": 5.375}, "sites": [["Cu", "4a", 0, 0, 0], ["Cl", "4c", 0.25, 0.25, 0.25]], "relaxed_in": "r²SCANh", "starting_structure": "a measured one from the Crystallography Open Database"}, "notes_on_the_results": {"notes": ["Elastic constants in GPa (atoms relaxed under strains of about 1%): C₁₁ = 61.8, C₁₂ = 51.0, C₄₄ = 13.4.", "A polycrystal, by Hill's mean: bulk modulus 54.6 GPa, shear modulus 9.3 GPa, Young's modulus 26.4 GPa, Poisson's ratio 0.42.", "Held at the hybrid's lattice and not its own, and with its atoms relaxed, r²SCAN gives a bulk modulus of 54.0 GPa and a shear modulus of 9.9 GPa."]}, "run_times": {"this_calculation": ["r²SCAN relaxation in a fixed cell for the elastic constants, 3 runs (2 atoms, 11×11×11 k-mesh): from 3 s (1 step) to 14 s (3 steps) on 4 vCPUs (AMD EPYC), summing to 31 s.", "r²SCANh relaxation in a fixed cell for the elastic constants, 2 runs (2 atoms, 6×6×6 k-mesh, 1 step): 9 to 12 s each on 16 vCPUs (AMD EPYC).", "r²SCAN single point for the elastic constants, 4 runs (2 atoms): from 1 s (6×6×6 k-mesh) to 4 s (11×11×11 k-mesh) on 4 vCPUs (AMD EPYC), summing to 10 s.", "Together these used 8.3 vCPU-minutes."]}}